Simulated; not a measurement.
{"property": "formation energy and charge levels of a defect in a 2D semiconductor or insulator", "host": "monolayer MoS₂ (2H) under 4% biaxial tension", "formula": "MoS2", "defect": "an adatom of In", "symbol": "In_ad", "series": ["Adatoms on monolayer MoS₂ under 4% biaxial tension, with what is put in changing", "In_ad in monolayer MoS₂, with the biaxial strain changing"], "method": "Plane-wave PAW DFT in our DFT code, on a free-standing monolayer that repeats only in its plane, with no symmetry and no vibrations. r²SCAN+rVV10 made 91 rough relaxations in a cell of 48 sites at one k-point, from different sites, remade bonds, random moves and net spins, and from the lowest neutral shapes among 120 relaxations in a learned potential. The search had no starts from the learned potential PET-MAD. In 3,051 other cases its starts gave a neutral form over 0.1 eV (4% of a typical gap) below the other first starts' in 1.0%, and such a form of another defect in 2.4%. That test covered only neutral states. r²SCAN+rVV10 relaxed the lowest few at each charge in the main cell of 108 sites at Γ, and HSE06, which has no dispersion here, relaxed the lowest few of those, and each charge's shape at the next. r²SCAN+rVV10 also tried HSE06's lowest. rev-vdW-DF2 relaxed only r²SCAN+rVV10's lowest, or failing that HSE06's. Each of these three functionals has its own lattice, which is strained and held. Forces were brought under 0.025 eV/Å. The charges from −2 to +2 were tried. The screened hybrid is a single point on HSE06's structure. It is r²SCAN with a share of exact exchange that follows the sheet's calculated screening, from 5% at short range to 100% at long range. Spin–orbit coupling is only in the values that name it, which are single points with any moment along the normal. Each listed charge's lowest state in the main cell was tested by our DFT code's search for lower electronic states. A charged cell is corrected to a lone defect by our own form of the dielectric-slab correction (after Komsa and others, Phys. Rev. X 4, 031044), with r²SCAN+rVV10's static polarisabilities and the far atoms' potentials.", "lab_check_and_known_error": "This kind missed its lab check for levels, sites and ionisation energies, and passed it for the type of doping. The levels were measured by tunnelling in Mo and W dichalcogenides on substrates, while these sheets are free, and are themselves uncertain by 0.1 to 0.35 eV. With spin–orbit shifts added, HSE06's one-electron levels missed 21 measured depths by 0.30 eV on average (14% of the gap, against a mark of 10%), mostly by being shallower, and ordered 87% of clearly different pairs rightly. Its charge transition levels missed 12 by 0.29 eV (15%), the screened hybrid's by 0.27 (14%), and both ordered only 55% rightly. HSE06 had the measured type of doping in 24 of 26 cases, and the site, shape or spin in 10 of 14, some of them measured on thicker crystals, and two hosts' ionisation energies missed by 3% on average. Before doubtful measurements were set aside those were 25 of 29, 10 of 15 and, for three hosts, 6%. No formation energy was checked against a measurement. In r²SCAN+rVV10, and mostly in Mo and W dichalcogenides, a cell about twice as large moved formation energies and levels by 0.02 eV on average (under 1% of the mean energy or gap), though a shallow carrier's can move by 0.2. In that functional VASP repeated 49 formation energies to 0.02 eV on average (0.7% of their mean size), and 99 levels to under 0.01 eV (0.3% of the gap). In 59 cases from across this kind, a search with three times the starts found an HSE06 state that was over 0.1 eV lower (4% of a typical gap) at 10 of 195 charges, by up to 0.85 eV, though at none in a Mo or W dichalcogenide.", "definitions": "A defect counts as named while its guests stay near their sites and no other atom leaves its own by most of a bond. Other defects of the same atoms, such as swaps, weren't searched in full. Charge transition levels are thermodynamic, between the lowest shapes and spins found at each charge, and include the weakly screened energy of charging a sheet in vacuum. Of the band gaps, only the screened hybrid's and G₀W₀'s have that energy too, so a level just beyond another method's edge (a negative depth) can be inside a free sheet's gap. The screened hybrid's depths can be a few tenths of an eV too large, as its gap is mostly wider than G₀W₀'s and lacks spin–orbit coupling. A substrate or a dielectric would narrow the gap, and make donors and acceptors shallower. A carrier spreads over the cell if its mean weight on the outer half of the atoms is over 60% of that on all. A charge that is only such a carrier isn't counted, and a method that doesn't hold a charge has no value for its levels. A defect that is positive at mid-gap acts as a donor, and one that is negative as an acceptor, while a neutral one may still be a deep trap. There two charges are given where a level lies within 0.1 eV, and a neutral defect's spread carrier counts as given up. The screening length is 2π times the in-plane polarisability. One-electron levels are Kohn–Sham eigenvalues above that method's valence band, aligned by the far atoms with no charge correction. They're among the ten bands on either side of the last filled one, less those that spread over the cell. Without spin or spin–orbit coupling each holds two electrons. HSE06's solid reservoirs have r²SCAN+rVV10's cells, which are scaled to its own minimum unless they hold layers, chains or molecules. In a limit that is rich in one of the host's elements, the monolayer sets the other's, and no further compound is considered. A method in which the monolayer is unstable against its elements has no such limits. Heights count from the bent sheet, and nearest atoms are in Å from the defect's middle, with z along the normal. Moments are Hirshfeld's. A small v is a vacancy.", "notes": ["At the charge +2, r²SCAN+rVV10 didn't hold a further hole at the defect.", "At the charge -1, r²SCAN+rVV10 didn't hold a further electron at the defect.", "At the charge -2, r²SCAN+rVV10 didn't hold a further electron at the defect."], "host_values": {"lattice_constants_Å": {"HSE06": [3.276], "r²SCAN+rVV10": [3.299], "rev-vdW-DF2": [3.297]}, "bonds_in_HSE06_Å": {"Mo–S": [2.42]}, "band_gap_eV": {"HSE06": 1.29, "screened hybrid": 1.76, "r²SCAN+rVV10": 0.88, "rev-vdW-DF2": 0.9, "r²SCAN+rVV10 with spin–orbit coupling": 0.88}, "valence_band_from_the_vacuum_eV": {"HSE06": -6.16, "screened hybrid": -6.36, "r²SCAN+rVV10": -5.9, "rev-vdW-DF2": -5.94, "r²SCAN+rVV10 with spin–orbit coupling": -5.9}, "static_screening_length_in_r²SCAN+rVV10_Å": 46.4, "formation_energy_eV_per_formula_unit": {"HSE06": -2.77, "r²SCAN+rVV10": -2.63, "rev-vdW-DF2": -2.54}}, "formation_energy_when_neutral_eV": {"caution": "Some of these results are doubtful; see the notes after them.", "from solid In (I4/mmm)": {"HSE06": 0.51, "r²SCAN+rVV10": 0.5, "rev-vdW-DF2": 0.44}, "notes_on_the_results": {"caution": ["A carrier spreads over the cell, so this value depends on the cell's size. In r²SCAN+rVV10 it moves by +0.24 eV from Γ to the zone's boundary."]}}, "energy_released_as_the_free_neutral_atom_joins_the_sheet_eV": {"HSE06": 1.8, "r²SCAN+rVV10": 2.14, "rev-vdW-DF2": 1.99}, "charge_with_the_Fermi_level_at_mid_gap": {"HSE06": "+1", "screened hybrid": "+1", "r²SCAN+rVV10": "+1", "rev-vdW-DF2": "+1"}, "charges_stable_within_the_gap": {"HSE06": [1, 0], "screened hybrid": [1, 0]}, "charge_transition_levels": [{"transition": "(+1/0)", "caution": "Some of these results are doubtful; see the notes after them.", "from_the_vacuum_eV": {"HSE06": -5.34, "screened hybrid": -5.31, "r²SCAN+rVV10": -5.42, "rev-vdW-DF2": -5.4, "r²SCAN+rVV10 with spin–orbit coupling": -5.42}, "above_the_valence_band_eV": {"HSE06": 0.81, "screened hybrid": 1.05, "r²SCAN+rVV10": 0.48, "rev-vdW-DF2": 0.54, "r²SCAN+rVV10 with spin–orbit coupling": 0.48}, "below_the_conduction_band_eV": {"HSE06": 0.48, "screened hybrid": 0.7, "r²SCAN+rVV10": 0.4, "rev-vdW-DF2": 0.36, "r²SCAN+rVV10 with spin–orbit coupling": 0.39}, "notes_on_the_results": {"caution": ["A carrier spreads over the cell, so this is a shallow, band-like level whose depth is mostly set by the cell's size, above all in the screened hybrid. In r²SCAN+rVV10 it moves by +0.24 eV from Γ to the zone's boundary."]}}], "agreement_of_the_methods": "HSE06, r²SCAN+rVV10 and rev-vdW-DF2 agree on the sign of the formation energy from the elements, and span 0.07 eV, or 14% of the largest. HSE06, screened hybrid, r²SCAN+rVV10 and rev-vdW-DF2 agree on its charge at mid-gap. From the vacuum, the 4 functionals' (+1/0) levels span 0.11 eV, or 9% of HSE06's gap.", "states": [{"charge": 1, "method": "HSE06", "net_spin_μB": 0, "structure": "One In lies 2.32 Å beyond the sheet's outer plane of atoms, in line with a site of Mo along the normal, with 3 S at 3.01 Å and 1 Mo at 3.82 Å.", "Bader_charges_e": ["In +0.81"], "one_electron_levels_in_the_gap_eV": {"HSE06": [], "r²SCAN+rVV10 with spin–orbit coupling": []}, "charge_correction_eV": 0.9, "nearest_atoms": ["In 0.00 0.00 3.85", "S 0.00 1.90 1.52", "S -1.65 -0.96 1.53", "S 1.66 -0.96 1.53", "Mo 0.00 -0.01 0.02"], "next_states_found": [{"higher_by_eV": {"HSE06": 0.11}, "net_spin_μB": 0, "structure": "One In lies 2.39 Å beyond the sheet's outer plane of atoms, in a hollow, with 3 S at 3.05 Å."}]}, {"charge": 0, "method": "HSE06", "net_spin_μB": 1, "structure": "One In lies 2.21 Å beyond the sheet's outer plane of atoms, in line with a site of Mo along the normal, with 3 S at 2.93 Å and 1 Mo at 3.71 Å.", "largest_moments_μB": ["Mo 0.16", "Mo -0.10", "Mo -0.10", "Mo -0.10", "Mo 0.09", "Mo 0.09", "Mo 0.09"], "Bader_charges_e": ["In +0.76"], "electrons_spread_over_the_cell": 1, "one_electron_levels_in_the_gap_eV": {"HSE06": [], "r²SCAN+rVV10 with spin–orbit coupling": []}, "nearest_atoms": ["In 0.00 0.00 3.73", "S 0.00 1.91 1.51", "S 1.66 -0.97 1.52", "S -1.66 -0.96 1.52", "Mo 0.00 -0.01 0.02"], "next_states_found": [{"higher_by_eV": {"HSE06": 0.11}, "net_spin_μB": 1, "structure": "One In lies 2.27 Å beyond the sheet's outer plane of atoms, in a hollow, with 3 S at 2.97 Å."}]}], "lowest_neutral_shapes_of_the_search": [{"method": "r²SCAN+rVV10, roughly, in the small cell", "above_the_lowest_eV": 0.0, "net_spin_μB": 1, "structure": "One In lies 2.12 Å beyond the sheet's outer plane of atoms, in line with a site of Mo along the normal, with 3 S at 2.87 Å and 1 Mo at 3.62 Å."}, {"method": "r²SCAN+rVV10, roughly, in the small cell", "above_the_lowest_eV": 0.12, "net_spin_μB": 1, "structure": "One In lies 2.17 Å beyond the sheet's outer plane of atoms, in a hollow, with 3 S at 2.90 Å."}], "run_times": ["r²SCAN+rVV10 single point in our DFT code (48 atoms): 20 s on 4 vCPUs (AMD EPYC).", "r²SCAN+rVV10 rough relaxations of the search, up to eight in turn, in our DFT code, 16 runs (49 atoms): 41 to 8,563 s each on 4 vCPUs (AMD EPYC 9755).", "relaxations with a learned potential, and not DFT (49 atoms): 2 s on one shared H100.", "r²SCAN+rVV10 single point in our DFT code, 4 runs (108 to 109 atoms): 23 to 227 s each on 16 vCPUs (AMD EPYC, AMD EPYC 9755).", "r²SCAN+rVV10 relaxation in our DFT code, 10 runs (109 atoms): 65 to 1,381 s each on 16 vCPUs (AMD EPYC 9755, Intel Xeon 6975P-C, Intel Xeon Platinum 8488C).", "HSE06 single point in our DFT code (108 atoms): 11 s on one H200.", "HSE06 relaxation in our DFT code, 4 runs (109 atoms): 12 to 29 s each on one H100.", "HSE06 search for a lower electronic state in our DFT code, 2 runs (109 atoms): 48 to 71 s each on one H100.", "r²SCAN+rVV10 search for a lower electronic state in our DFT code, 2 runs (109 atoms): 554 to 928 s each on 16 vCPUs (AMD EPYC 9755).", "screened hybrid single point in our DFT code (108 atoms): 22 s on one H200.", "screened hybrid single point with a search for a lower electronic state in our DFT code, 2 runs (109 atoms): 30 to 168 s each on one H100.", "rev-vdW-DF2 single point in our DFT code (108 atoms): 31 s on 16 vCPUs (AMD EPYC).", "rev-vdW-DF2 relaxation with a search for a lower electronic state in our DFT code, 2 runs (109 atoms): 84 to 328 s each on 16 vCPUs (AMD EPYC 9755).", "r²SCAN+rVV10 spin–orbit single point in our DFT code (108 atoms): 16 s on one H200.", "r²SCAN+rVV10 spin–orbit single point with a search for a lower electronic state in our DFT code, 2 runs (109 atoms): 16 to 94 s each on one H100."]}